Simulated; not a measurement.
{"formula": "Ba2Bi2O5", "space_group": "P2_1/c", "property": "surface energy and band edges", "of": {"face": "(0 1 1)", "termination": "Bi, with O at 0.28 Å beneath it as cut"}, "method": {"name": "r²SCAN on a slab, with HSE06 for the band edges that are marked so", "program": "dft", "known_error": "In our tests on ten faces, ionisation energies were on average 0.4 eV off in HSE06 and 0.8 in r²SCAN, and up to 1.1 and 1.7 too low (MgO), and seven faces' affinities 0.3 and 0.4 eV off on average, and up to 0.9 and 1.2; the surface energy is untested."}, "notes": ["The cut breaks 8.4 Ba–O (2.58 to 3.04 Å) and 2.8 Bi–O (2.45 Å) bonds per nm², besides 5.6 Ba–O (3.38 Å) contacts, for the two new faces together.", "The slab is bare and stoichiometric. A learned potential (PET-OMat) chose its cut and starting positions, from which r²SCAN relaxed it, with its middle held. A reconstruction may have been missed.", "The remaining notes are on the crystal's structure and ground state.", "With spin–orbit coupling a gap in r²SCAN is usually too narrow, so it needn't be nearer the real one than the gap without."], "values": {"surface_energy_J_per_m2": 0.51, "ionisation_energy_eV": 4.07, "electron_affinity_eV": 1.74, "ionisation_energy_hse06_eV": 4.47, "electron_affinity_hse06_eV": 1.54, "gap_at_face_eV": 2.33, "tensile_surface_stress_averaged_over_directions_N_per_m": -0.2, "outer_atoms_move_out_from_slab_middle_A": {"Bi": -0.05}}, "structure": {"cell": {"a": 7.415, "b": 7.545, "c": 6.166, "beta": 100.36}, "sites": [["Ba", "4e", 0.3662, 0.0758, 0.2245], ["Bi", "4e", 0.1295, 0.6199, 0.2298], ["O", "2a", 0, 0, 0], ["O", "4e", 0.3091, 0.7316, 0.961], ["O", "4e", 0.3139, 0.0875, 0.7569]], "relaxed_in": "r²SCAN", "starting_structure": "a calculated one from the Materials Project", "slab": {"atoms": 90, "thickness_A": 23.6, "surface_cell": {"a": 7.41, "b": 9.74, "gamma": 83.5}}}, "ground_state": {"method": "r²SCAN", "program": "dft", "energy_above_hull_meV_per_atom": 0, "magnetic_order": "none"}, "notes_on_the_results": {"notes": ["The values leave out spin–orbit coupling, which takes the crystal's gap from 2.33 to 2.21 eV, and can move both band edges.", "The remaining notes are on the crystal's structure and ground state.", "Without spin–orbit coupling, a wide gap in r²SCAN of an oxide of Bi is typically within about 10% of the measured edge of absorption."]}, "run_times": {"this_property": ["The learned potential PET-OMat, screening and relaxations of candidate slabs, 3 runs (at most 128 atoms): from 67 s (1 face) to 6.5 min (14 faces) on 16 vCPUs, summing to 8.9 min.", "r²SCAN relaxation in a fixed cell, 6 runs (cell with vacuum): from 2.1 min (54 atoms, 9 k-points, 6 steps) to 10 min (90 atoms, 6 k-points, 8 steps) on 16 vCPUs, summing to 25 min.", "r²SCAN single point, 7 runs (cell with vacuum): from 19 s (36 atoms, 12 k-points) to 63 s (90 atoms, 9 k-points) on 16 vCPUs, summing to 4.3 min.", "r²SCAN single point, 5 runs: from 7 s (18 atoms, 45 k-points) to 25 s (36 atoms, 4 k-points, cell with vacuum) on 4 vCPUs (AMD EPYC), summing to 70 s.", "r²SCAN single point with band energies, 3 runs (cell with vacuum): from 1.7 min (54 atoms, 9 k-points, bands at 16 k-points) to 3.1 min (90 atoms, 9 k-points, bands at 17 k-points) on 16 vCPUs, summing to 7.8 min.", "r²SCAN single point with band energies, 2 runs (18 atoms, bands at 1 k-point): 7 s (24 k-points) and 8 s (36 k-points) on 4 vCPUs (AMD EPYC).", "HSE06 single point with band energies (18 atoms, 36 k-points, bands at 2 k-points): 1.9 min on 16 vCPUs (Intel Xeon).", "HSE06 single point, 3 runs (4 k-points, cell with vacuum): from 5.9 min (36 atoms) to 47 min (54 atoms) on 16 vCPUs (AMD EPYC), summing to 68 min.", "Together these used 31 vCPU-hours.", "These runs were for 3 cuts of its faces together."]}}